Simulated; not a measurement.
{"series": "F in place of the O on the dangling bonds in a stack of amorphous SiO₂ on monolayer MoS₂", "what_changes": "the site", "about": "These values are gathered from the members' own records, and the series may have further members that aren't given here. A pair of members is compared in the methods that have both. The methods disagree on it if two put it in opposite orders, each by more than any stated margin, and it's otherwise too close to tell if one is within that margin. Signs are counted likewise. A percentage is null where the mean size is within the margin. Agreement between methods doesn't show that they're right.", "quantities": [{"quantity": "the energy that passivation takes up, in eV, with atoms exchanged with their elements and the Fermi level at mid-gap in monolayer MoS₂", "methods_and_checks": ["Plane-wave PAW DFT, with waves that fade out about a cutoff of 510 eV and end at 561, the one k-point (¼, ¼, ¼) and 0.01 eV of Gaussian smearing. The meta-GGA r²SCAN and the screened hybrid HSE06 each relaxed all the atoms, at a fixed lattice. In this stack r²SCAN has rVV10 and HSE06 has D3(BJ), and the others have no dispersion. In the model that corrects for periodic images, the sheet has its bulk crystal's permittivities over one layer's spacing, and a further 0.6 Å of vacuum, with smoothed edges, parts it from the insulator on each side. That width was fitted to the far atoms' potentials in 58 charged states of such stacks with glasses, and in five with h-BN. The learned potential PET-MAD proposed the forms. Each defect is in its lowest held charge, and a group such as OH is whole unless a note says otherwise. A layer's band edges are calculated apart, in the same functional on a k-mesh, and lined up by the potential at its inner atoms. They are the bulk material's, and lack a thin layer's confinement, though a monolayer's are those of the lone sheet. A crystal's have r²SCAN's shift from spin–orbit coupling, which nothing else has, and a glass's lie in the tails of its bands. Against 10 measured activation energies of H₂'s reaction with dangling bonds and of the H's loss, with zero-point terms, HSE06 was 0.35 eV off on average (16% of their size). That missed our marks, but beat predicting no change between like cases. The others' mean misses were: HISS 0.36 eV (17%), r²SCAN 0.39 eV (18%). At the Si and Ge of a channel, its barriers counted from H₂ in the gas were on average 0.33 eV too low (21%), and its energies to free an H atom 0.48 eV too high (18%). Some of the measured barriers count from H₂ dissolved in the oxide, which could move that first error by 0.1 eV (6%) either way. Those are all in Si, SiGe, SiC or SiO₂, and no other material's, passivant's or step's energy was checked. r²SCAN's anharmonic X–H stretches were on average 2.6% from 12 measured ones, some of them on free surfaces. That failed our check, as it did no better between like cases than predicting no change. Against 10 measured levels of dangling bonds at Si and SiC under SiO₂, HSE06 was 0.58 eV off on average (28% of the gap). That failed our check, as it did no better between like cases than predicting no change. On Si its +1/0 levels were on average 0.31 eV too low (28%), and its 0/−1 levels 0.13 eV too high (12%). On SiC those of a C adatom over a second-layer C, which may not be the measured centre, were 2.01 eV too high (62%). Against 46 measured levels of main-group defects in bulk crystals, placed in the middle of such stacks' channels, HSE06 gave a value for 43, and was 0.13 eV off on average (7% of the gap). That missed our marks, but beat predicting no change between like cases. Against 24 measured levels of transition metals placed likewise, HSE06 was 0.18 eV off on average (13% of the gap). That passed our check. Against 9 measured levels in insulators, which are less surely assigned, HSE06 gave a value for 7, and was 0.54 eV off on average (8% of the insulator's calculated gap), mostly too low. That missed our marks, but beat predicting no change between like cases. Against 36 measured valence offsets at insulators, HSE06 was 0.73 eV off on average (36% of their size), mostly too low. That missed our marks, but beat predicting no change between like cases. HSE06's isotropic hyperfine couplings were a median of 22% from 9 measured ones. That missed our marks, but beat predicting no change between like cases. For amorphous SiO₂ on monolayer MoS₂, the HSE06 barrier for holes from MoS₂ into amorphous SiO₂, as a mean over its interfaces, is 1.17 eV (30%) under one laboratory's measurement. "], "members": [{"member": "a dangling bond on O, backed by one Si, at H176, 0.5 Å into the amorphous SiO₂ from interface 1, monolayer MoS₂ under amorphous SiO₂", "note": "At mid-gap HSE06 has the charge −1 when bare, and 0 with the passivant. Bare: In HSE06's charge +1 and 0 the whole sheet has slid along the film, as only so small a cell allows. That is in its energy. ", "HSE06": -3.26, "HISS": -3.56, "r²SCAN": -3.13}, {"member": "a dangling bond on O, backed by one Si, at H177, 1.5 Å into the amorphous SiO₂ from interface 1, monolayer MoS₂ under amorphous SiO₂", "note": "At mid-gap HSE06 has the charge −1 when bare, and 0 with the passivant.", "HSE06": -2.65, "HISS": -2.98, "r²SCAN": -2.53}, {"member": "a dangling bond on O, backed by one Si, at H183, 3.4 Å into the amorphous SiO₂ from interface 2, monolayer MoS₂ over amorphous SiO₂", "note": "At mid-gap HSE06 has the charge −1 when bare, and 0 with the passivant.", "HSE06": -3.64, "HISS": -3.87, "r²SCAN": -3.54}], "agreement": {"margin": 0.05, "all methods": {"on_each_member's_sign": {"agree": 3, "disagree": 0}, "on_each_pair's_order": {"agree": 3, "disagree": 0}}, "HISS against HSE06": {"on_each_member's_sign": {"agree": 3, "disagree": 0}, "on_each_pair's_order": {"agree": 3, "disagree": 0}, "mean_difference": -0.287, "mean_absolute_difference_as_percent_of_the_mean_size": 9.0, "mean_absolute_difference_in_changes_between_members_as_percent_of_their_mean_size": 10.1}, "r²SCAN against HSE06": {"on_each_member's_sign": {"agree": 3, "disagree": 0}, "on_each_pair's_order": {"agree": 3, "disagree": 0}, "mean_difference": 0.117, "mean_absolute_difference_as_percent_of_the_mean_size": 3.7, "mean_absolute_difference_in_changes_between_members_as_percent_of_their_mean_size": 3.0}}}]}